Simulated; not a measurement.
{"material": "amorphous SiO₂/largely crystalline HfO₂ with an oxide layer of 75% Dy and 25% Nb", "family": "dipole layers between amorphous silica and largely crystalline hafnia", "design": {"dopant": "Dy", "codopant": "Nb", "share": 25}, "added_cations_1e14_per_cm2": {"Dy": 5.44, "Nb": 1.81}, "method": "Learned potentials made this structure. NEP89 quenched the two films, and PET-MAD relaxed them, and then, with every mass set to 25 u, melted the middle of the stack at 5000 K, held it at 3200 K for 4.5 ps, cooled it to 1400 K in 9 ps and then to 100 K, and relaxed it. r²SCAN in our DFT code at 500 eV (PAW, Γ point, dipole correction) then relaxed it for up to 12 steps, towards 0.12 eV/Å. Atoms tagged 0 stayed where the potentials put them, and those tagged 2 moved as one body. The undoped stacks' and crystalline oxides' values were calculated beforehand in our DFT code, with the same PAW files. A threshold shift is the vacuum step of a blank, which is the same stack with a layer of HfO₂, less this stack's. The learned potential is poor for open 4f shells, so it melted Y in place of Dy, and only the DFT relaxation tells the two apart. There Dy is trivalent, with its 4f electrons held in the core, so their levels are left out of the gap.", "check_against_measurements": "This method missed its check: for six elements, differences between mean shifts were 0.32 V off, where 0.25 was allowed and predicting no change gives 0.44. That supports a large change's direction, and not its size. The other quantities are unchecked. Measured with Dy alone, in other stacks: about −0.25 V from a 1 nm cap, of which an unknown share reached the interface (Van Elshocht et al., Journal of Vacuum Science and Technology B 27, 209, 2009). No measured shift was compared for Nb.", "limits": "There is no silicon channel, gate metal or fixed charge, and the layer was put at the interface by hand. The potentials have no explicit long-range electrostatics. PET-MAD's energies favour large dipoles more than r²SCAN's do, so it probably exaggerates differences between layers. The slab's free faces can set its gap. The melt's height is fixed by an assumed volume for each oxide, which the added thickness mostly repeats.", "note": "This is one small glass. Its step scatters from glass to glass by 0.6 to 1.2 V, depending on the layer, so only the mean of many is a prediction. A state's shares are as our DFT code divides it among the atoms, and another division would give other shares.", "caution": "Some of these results are doubtful; see the notes after them.", "zero_of_the_shifts": "The blank only adds HfO₂ to HfO₂, which should shift nothing, yet its vacuum step lies 0.26 ± 0.05 V from that of the stack with no layer, for an unknown cause. So the zero of these shifts is unsure by about that much, and those from the blank were mostly more negative than the measured ones.", "threshold_shift_of_all_cells_V": {"mean": -0.32, "standard_error": 0.066, "cells": 128, "mean_from_the_stack_with_no_layer": -0.056}, "r2SCAN": {"vacuum_step_hafnia_less_silica_eV": -2.157, "slab_gap_eV": 3.406, "highest_filled_state_shares": {"O": 0.96, "Si": 0.03, "Hf": 0.0, "Dy": 0.01, "Nb": 0.0}, "lowest_empty_state_shares": {"O": 0.31, "Si": 0.02, "Hf": 0.0, "Dy": 0.01, "Nb": 0.66}, "threshold_shift_V": 0.775, "largest_force_left_eV_per_angstrom": 0.114, "dopants": {"Dy": {"effective_coordination_number": 5.11, "oxygen_bond_angstrom": 2.27, "share_of_its_oxygens_on_Si": 0.6, "share_of_its_oxygens_on_Hf": 0.36}, "Nb": {"effective_coordination_number": 5.2, "oxygen_bond_angstrom": 1.971, "share_of_its_oxygens_on_Si": 0.5, "share_of_its_oxygens_on_Hf": 0.1}}, "Si_O_Si_bridges": 40, "oxygens_on_one_Si": 16, "O_O_bonds": 0}, "structure_from_the_learned_potentials": {"cell_angstrom": [10.5, 10.5, 30.0], "elements": "O O O O O O O O Si O Si O O O Si O Si O O Si O Si O O Si Si Si O O O Si O O O Si O Si O O O Si O O O O O O O O Si Si Si Si O Si O O O O Si O O Si O Si O Si O O O Si Si Hf O O Hf Hf O O O O Hf O O O O O Hf O Hf O O O O Hf O O Hf O Hf O Hf O O O O O O Hf O O O O Hf Hf Hf O Hf O O Hf O O O Hf O Hf O O O Hf Hf O O Hf O Hf O O O Hf O Hf O Dy O O Dy Dy O O Nb O O O O O O O Nb O Dy O O Dy Dy", "tags": "0010101011011011001010000001111001010101011010001010001011110011101010112121222212122121111211212112121222112222121121221121221221221121111212111111111111111111111111", "positions_angstrom": [[5.346, 7.885, 5.799], [6.791, 5.822, 6.2], [8.458, 10.111, 10.563], [0.037, 2.566, 7.015], [4.659, 5.334, 11.104], [3.437, 4.273, 8.434], [1.157, 6.45, 12.044], [1.665, 0.792, 6.047], [6.615, 7.197, 13.071], [6.628, 8.66, 9.801], [1.586, 2.216, 6.809], [7.164, 4.884, 10.037], [1.552, 9.018, 12.964], [2.336, 8.826, 7.545], [7.105, 10.263, 9.674], [2.064, 3.107, 10.596], [7.77, 0.373, 6.648], [4.191, 5.452, 6.176], [8.268, 0.773, 16.167], [1.474, 7.513, 8.022], [6.078, 3.158, 11.606], [8.383, 5.905, 6.469], [7.542, 0.557, 8.243], [5.347, 9.317, 7.996], [9.937, 8.491, 6.259], [5.214, 8.133, 9.11], [2.143, 9.734, 6.184], [2.239, 3.469, 13.142], [5.163, 7.891, 12.841], [3.983, 8.202, 10.082], [0.724, 10.418, 13.015], [5.153, 6.782, 8.195], [8.458, 3.424, 8.335], [3.908, 1.697, 12.022], [2.932, 2.97, 9.249], [6.647, 5.812, 18.816], [5.375, 6.476, 6.598], [9.702, 9.962, 12.729], [8.534, 5.994, 8.094], [5.872, 1.633, 14.906], [9.028, 3.075, 6.837], [0.625, 0.371, 16.985], [9.839, 5.279, 10.161], [8.937, 9.77, 6.349], [9.74, 7.855, 10.98], [9.098, 7.178, 5.723], [3.725, 9.862, 5.743], [1.899, 6.135, 7.242], [6.084, 0.694, 10.554], [8.52, 4.809, 9.205], [1.425, 10.054, 15.776], [2.922, 4.879, 7.003], [5.168, 9.394, 6.367], [10.449, 7.977, 7.714], [8.855, 9.018, 11.687], [0.84, 8.941, 5.48], [7.745, 8.273, 12.593], [1.33, 1.106, 12.111], [5.679, 0.682, 17.156], [2.402, 2.33, 12.003], [6.382, 10.398, 5.934], [2.355, 1.893, 8.196], [6.656, 0.586, 15.827], [4.396, 2.376, 9.633], [6.142, 4.768, 11.295], [8.192, 1.866, 6.14], [5.167, 1.961, 10.979], [2.261, 3.598, 6.211], [1.386, 7.057, 9.606], [8.988, 4.465, 5.985], [0.197, 6.598, 10.668], [1.537, 3.798, 14.576], [3.973, 2.352, 24.095], [9.543, 9.119, 18.542], [2.684, 4.106, 24.465], [5.589, 7.793, 18.936], [1.307, 4.104, 22.995], [0.185, 9.355, 22.698], [7.965, 5.848, 22.504], [7.959, 9.35, 22.504], [2.32, 2.974, 15.708], [3.97, 9.352, 24.095], [9.614, 2.257, 18.621], [5.438, 5.854, 22.697], [5.124, 7.603, 24.516], [6.883, 2.316, 18.963], [2.711, 9.353, 22.512], [5.647, 3.903, 19.045], [1.554, 4.091, 20.845], [0.253, 4.126, 19.071], [5.336, 4.101, 17.065], [7.929, 7.601, 24.456], [6.871, 0.54, 20.838], [6.697, 9.493, 15.448], [1.306, 7.606, 22.997], [9.367, 7.656, 20.738], [2.678, 0.603, 24.466], [2.989, 9.353, 20.386], [1.578, 7.593, 20.906], [3.975, 5.852, 24.093], [8.212, 4.313, 15.556], [6.558, 4.104, 22.99], [4.094, 0.641, 20.668], [10.37, 7.605, 24.52], [5.126, 4.103, 24.517], [2.681, 7.606, 24.468], [0.608, 8.605, 15.556], [1.568, 5.903, 18.887], [9.218, 9.352, 24.087], [2.715, 5.856, 22.511], [0.188, 2.355, 22.699], [5.434, 9.355, 22.7], [4.303, 2.247, 18.733], [9.22, 2.354, 24.088], [5.573, 0.583, 19.179], [0.422, 0.563, 19.083], [5.121, 0.604, 24.519], [2.948, 2.349, 20.355], [7.928, 0.606, 24.452], [10.368, 0.604, 24.516], [0.266, 7.565, 19.301], [6.819, 4.13, 20.831], [7.931, 4.106, 24.465], [6.822, 7.603, 20.769], [6.551, 0.605, 22.987], [7.962, 2.362, 22.504], [8.213, 9.311, 20.362], [0.19, 5.856, 22.704], [10.372, 4.102, 24.518], [1.603, 0.598, 20.81], [1.305, 0.604, 22.995], [9.22, 5.852, 24.09], [4.056, 4.258, 20.242], [9.318, 4.024, 20.528], [6.554, 7.604, 22.986], [4.059, 7.374, 20.217], [2.795, 5.828, 20.454], [9.56, 5.914, 18.981], [8.774, 6.745, 16.551], [2.713, 2.351, 22.513], [8.106, 5.838, 20.387], [5.435, 2.355, 22.699], [8.294, 2.276, 20.366], [2.984, 7.153, 14.143], [9.918, 2.195, 16.248], [9.842, 6.692, 14.154], [1.319, 5.414, 14.902], [8.818, 8.977, 16.354], [6.676, 5.728, 16.416], [6.539, 6.949, 14.674], [4.366, 9.437, 18.883], [1.155, 7.3, 13.895], [6.854, 5.716, 12.428], [1.557, 9.273, 18.989], [0.774, 0.492, 14.554], [5.202, 7.343, 17.05], [1.567, 2.343, 18.911], [10.437, 3.438, 14.535], [3.013, 9.931, 15.757], [9.717, 5.34, 15.583], [10.485, 4.304, 17.058], [4.306, 2.284, 16.306], [6.922, 9.352, 18.79], [9.405, 0.504, 20.469], [3.508, 6.98, 11.695], [4.7, 8.396, 15.13]]}, "structure_after_r2SCAN": {"cell_angstrom": [10.5, 10.5, 30.0], "elements": "O O O O O O O O Si O Si O O O Si O Si O O Si O Si O O Si Si Si O O O Si O O O Si O Si O O O Si O O O O O O O O Si Si Si Si O Si O O O O Si O O Si O Si O Si O O O Si Si Hf O O Hf Hf O O O O Hf O O O O O Hf O Hf O O O O Hf O O Hf O Hf O Hf O O O O O O Hf O O O O Hf Hf Hf O Hf O O Hf O O O Hf O Hf O O O Hf Hf O O Hf O Hf O O O Hf O Hf O Dy O O Dy Dy O O Nb O O O O O O O Nb O Dy O O Dy Dy", "tags": "0010101011011011001010000001111001010101011010001010001011110011101010112121222212122121111211212112121222112222121121221121221221221121111212111111111111111111111111", "positions_angstrom": [[5.346, 7.885, 5.799], [6.791, 5.822, 6.2], [8.461, 10.011, 10.606], [0.037, 2.566, 7.015], [4.654, 5.28, 11.091], [3.437, 4.273, 8.434], [1.16, 6.21, 11.989], [1.665, 0.792, 6.047], [6.67, 6.974, 13.097], [6.66, 8.605, 9.762], [1.586, 2.216, 6.809], [7.13, 4.845, 9.975], [1.598, 8.669, 12.92], [2.336, 8.826, 7.545], [7.146, 10.206, 9.653], [2.066, 2.947, 10.61], [7.77, 0.373, 6.648], [4.191, 5.452, 6.176], [8.322, 0.256, 16.115], [1.474, 7.513, 8.022], [6.066, 3.077, 11.577], [8.383, 5.905, 6.469], [7.542, 0.557, 8.243], [5.347, 9.317, 7.996], [9.937, 8.491, 6.259], [5.214, 8.133, 9.11], [2.143, 9.734, 6.184], [2.302, 3.16, 13.137], [5.195, 7.657, 12.94], [4.011, 8.196, 10.117], [0.816, 10.097, 12.976], [5.153, 6.782, 8.195], [8.458, 3.424, 8.335], [3.953, 1.489, 11.94], [2.932, 2.97, 9.249], [6.667, 5.161, 18.72], [5.375, 6.476, 6.598], [9.764, 9.736, 12.736], [8.534, 5.994, 8.094], [5.9, 1.09, 14.863], [9.028, 3.075, 6.837], [0.658, -0.152, 16.948], [9.859, 5.194, 10.131], [8.937, 9.77, 6.349], [9.747, 7.725, 10.965], [9.098, 7.178, 5.723], [3.725, 9.862, 5.743], [1.899, 6.135, 7.242], [6.106, 0.622, 10.504], [8.52, 4.809, 9.205], [1.487, 9.624, 15.729], [2.922, 4.879, 7.003], [5.168, 9.394, 6.367], [10.449, 7.977, 7.714], [8.853, 8.869, 11.686], [0.84, 8.941, 5.48], [7.768, 8.088, 12.61], [1.42, 0.801, 12.087], [5.716, 0.055, 17.078], [2.437, 2.074, 11.95], [6.382, 10.398, 5.934], [2.355, 1.893, 8.196], [6.723, 0.06, 15.766], [4.412, 2.381, 9.609], [6.129, 4.676, 11.235], [8.192, 1.866, 6.14], [5.186, 1.877, 10.918], [2.261, 3.598, 6.211], [1.397, 7.026, 9.602], [8.988, 4.465, 5.985], [0.222, 6.495, 10.637], [1.587, 3.387, 14.567], [4.005, 1.682, 24.011], [9.556, 8.501, 18.458], [2.716, 3.435, 24.381], [5.604, 7.134, 18.876], [1.34, 3.434, 22.912], [0.218, 8.684, 22.615], [7.998, 5.177, 22.421], [7.992, 8.679, 22.42], [2.342, 2.52, 15.683], [4.002, 8.682, 24.012], [9.636, 1.642, 18.566], [5.471, 5.183, 22.614], [5.156, 6.932, 24.432], [6.903, 1.666, 18.876], [2.744, 8.682, 22.429], [5.669, 3.252, 18.932], [1.574, 3.437, 20.769], [0.256, 3.482, 19.006], [5.385, 3.458, 16.96], [7.962, 6.931, 24.373], [6.883, -0.125, 20.753], [6.782, 8.975, 15.388], [1.339, 6.935, 22.913], [9.383, 7.019, 20.654], [2.711, -0.068, 24.383], [2.996, 8.698, 20.293], [1.582, 6.933, 20.819], [4.008, 5.182, 24.009], [8.224, 3.814, 15.386], [6.591, 3.434, 22.906], [4.103, -0.007, 20.576], [10.403, 6.935, 24.436], [5.158, 3.433, 24.434], [2.714, 6.935, 24.385], [0.671, 8.188, 15.482], [1.576, 5.256, 18.803], [9.251, 8.682, 24.004], [2.748, 5.186, 22.428], [0.22, 1.685, 22.615], [5.467, 8.685, 22.616], [4.325, 1.597, 18.64], [9.252, 1.684, 24.005], [5.587, -0.074, 19.092], [0.427, -0.068, 19.02], [5.154, -0.066, 24.436], [2.97, 1.707, 20.259], [7.961, -0.065, 24.369], [10.401, -0.067, 24.433], [0.266, 6.918, 19.216], [6.835, 3.467, 20.742], [7.964, 3.436, 24.382], [6.838, 6.943, 20.694], [6.584, -0.066, 22.904], [7.994, 1.691, 22.421], [8.23, 8.665, 20.27], [0.223, 5.185, 22.62], [10.405, 3.432, 24.435], [1.618, -0.055, 20.728], [1.337, -0.066, 22.911], [9.252, 5.181, 24.007], [4.064, 3.618, 20.113], [9.338, 3.373, 20.481], [6.586, 6.934, 22.903], [4.064, 6.714, 20.137], [2.8, 5.174, 20.367], [9.567, 5.257, 18.936], [8.793, 6.169, 16.556], [2.746, 1.68, 22.429], [8.112, 5.179, 20.308], [5.468, 1.685, 22.616], [8.307, 1.635, 20.281], [2.988, 6.795, 14.178], [10.001, 1.648, 16.142], [9.874, 6.284, 14.179], [1.338, 4.994, 14.902], [8.816, 8.386, 16.265], [6.68, 5.152, 16.307], [6.62, 6.558, 14.67], [4.383, 8.779, 18.813], [1.174, 6.909, 13.88], [6.909, 5.55, 12.37], [1.565, 8.626, 18.904], [0.885, 0.124, 14.54], [5.216, 6.738, 16.985], [1.592, 1.704, 18.832], [10.496, 2.992, 14.477], [3.08, 9.569, 15.769], [9.737, 4.81, 15.51], [10.447, 3.724, 16.999], [4.292, 1.656, 16.24], [6.938, 8.683, 18.7], [9.412, -0.144, 20.398], [3.518, 6.931, 11.688], [4.734, 7.968, 15.186]]}, "notes_on_the_results": {"known_limit": "Where our DFT code holds a lanthanide's 4f shell in the core, it uses pslibrary's PAW files with an added f projector. That projector was set by agreement with VASP, so a repeat in VASP isn't wholly independent. "}, "run_times": ["melt and quench of 2 cells with the learned potential PET-MAD, 64 runs (166 atoms): 2,020 to 5,031 s each on 4 vCPUs (AMD EPYC, Intel Xeon).", "r²SCAN relaxation in our DFT code, 128 runs (166 atoms): 117 to 952 s each on 16 vCPUs (AMD EPYC, Intel Xeon).", "HSE06 single point in our DFT code, 4 runs (166 atoms): 514 to 1,185 s each on 16 vCPUs (AMD EPYC, Intel Xeon)."]}